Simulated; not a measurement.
{"formula": "Hf10NiSnSb4", "space_group": "I422", "property": "optical response and colour of a metal", "method": {"name": "r²SCAN", "program": "dft", "known_error": "In our tests on 21 metals, its reflectance near 633 nm missed the measured one by 4 percentage points in the median, but by 19 to 28 in copper, TiN and AuAl₂, and in an earlier test by 38 in VN."}, "notes": ["The spectrum is that of independent particles, without local fields or spin–orbit coupling. The free electrons' damping isn't calculated, but taken as 0.1 eV. The transitions between bands are smeared by 0.1 eV, and their lifetimes, which would smooth peaks and dips, are left out.", "A reflectance is a flat surface's at normal incidence, and the colour is that of its mirror reflection in daylight. They and ε are means over polarisations. The film is free-standing and has that mean ε, and the sunlight is AM1.5G. The sphere is far smaller than the wavelength, and a value for a range is a mean over photon energy.", "The lowest plasmon is taken as the first energy at which ε₁ rises through zero with an ε₂ under 2, or under 5 if that zero is sharp. The strongest peak of energy loss can lie far higher. Over 8 eV ε₁ often grazes zero, so the plasmon can be many eV wide, and another zero could have counted. Its energy hasn't been tested against measurement."], "structure": {"cell": {"a": 10.959, "c": 5.539}, "sites": [["Hf", "4c", 0, 0.5, 0], ["Hf", "16k", 0.0757, 0.2168, 0.2413], ["Ni", "2a", 0, 0, 0], ["Sn", "2b", 0, 0, 0.5], ["Sb", "8j", 0.1642, 0.6642, 0.25]], "relaxed_in": "r²SCAN", "starting_structure": "a calculated one, made by putting other elements into a structure from the Materials Project or the Crystallography Open Database and relaxing it with the learned potential PET-OMat"}, "values": {"unscreened_plasma_energy_of_free_electrons_eV": 2.27, "least_unscreened_plasma_energy_over_polarisations_eV": 1.7, "polarisation_of_plasmon_and_onset": "along c", "lowest_plasmon_eV": 18.02, "interband_onset_eV": null, "reflectance_percent": {"450 nm": 40, "550 nm": 46, "633 nm": 52, "650 nm": 54}, "permittivity_at_633_nm": {"ε1": -2.0, "ε2": 16}, "interband_ε2": {"0.5 eV": 69, "0.75 eV": 50, "1 eV": 38, "1.25 eV": 30, "1.5 eV": 24, "2 eV": 16, "3 eV": 11, "5 eV": 11}, "plasmonic_quality_−ε1/ε2_at_633_nm": 0.12, "colour_CIELAB": {"L*": 74, "a*": 2, "b*": 7, "C*": 8}, "sunlight_absorbed_by_an_opaque_piece_percent": 45, "daylight_through_a_10_nm_film_percent": 32, "width_of_hyperbolic_range_eV": 0.0, "absorption_of_a_small_sphere_in_water_um2_per_um3": {"400 to 700 nm": 17, "700 to 1350 nm": 5.4}, "mean_interband_ε2_from_800_to_2500_nm": 40}, "ground_state": {"method": "r²SCAN", "program": "dft", "energy_above_hull_meV_per_atom": 24, "magnetic_order": "none"}, "notes_on_the_results": {"notes": ["The free electrons' plasma energy is 2.27 eV (1.7 across c and 3.1 along c). The plasmon is given for light polarised along c, where the crystal conducts best. That polarisation's ε₁ first rises through zero at 2.76 eV, but with an ε₂ of 11 that is too damped to count as a plasmon. The lowest zero that is sharp, or has little loss, is the plasmon at 18.02 eV.", "For light polarised along c, the ε₂ of the transitions between bands is already over 1 at 0.3 eV, the lowest energy that is looked at, so no onset is given. A clear window, in which it stays under 1 just above the plasmon, is looked for only where the plasmon lies under 5 eV.", "At 633 nm, depending on the polarisation, it reflects 50% across c and 58% along c, a contrast of 8 points.", "The absorption of a small sphere of it in water has no strong, clear peak between 0.5 and 5 eV, but rises to 42 μm² per μm³ by 5 eV. The sphere's plasmon needs ε₁ near −3.5 and a small ε₂.", "From 0.3 eV, the lowest energy that is looked at, to 1.30 eV, ε₁ is negative for one polarisation and positive for another, and that is the widest of several such stretches. But to count as hyperbolic it has to be larger in size than ε₂ in both, and no such range is 0.05 eV wide. Within that stretch it comes nearest at 0.52 eV, where ε is 14 + 67i across c and −46 + 76i along c."]}, "run_times": {"this_property": ["r²SCAN single point with independent-particle optics (16 atoms, 180 k-points, 90-point k-mesh for the optics, 328 bands, k·p interpolation between the k-points): 11 min on 4 vCPUs (Intel Xeon)."]}}